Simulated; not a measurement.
{"series": "Responses to fields and strains: AlN with 8 X on cation sites, in a cell of 48 formula units, with the dopants confined to every second basal plane, stress-free", "what_changes": "the element X", "about": "These values are gathered from the members' own records, and the series may have further members that aren't given here. A pair of members is compared in the methods that have both. The methods disagree on it if two put it in opposite orders, each by more than any stated margin, and it's otherwise too close to tell if one is within that margin. Signs are counted likewise. A percentage is null where the mean size is within the margin. Agreement between methods doesn't show that they're right.", "quantities": [{"quantity": "the wurtzite phase's static permittivity along c", "methods_and_checks": ["DFT, for one domain at 0 K, from structures that the learned potential PET-MAD proposed. Each functional has its own relaxations. Against measurements, the static permittivity of stress-free cells in r²SCAN+rVV10 had errors of −35 to +15% (9 values) in AlN and its alloys."], "members": [{"member": "Sc", "r²SCAN+rVV10": 10.48, "r²SCAN": 10.51, "PBEsol": 11.23, "LDA": 10.98, "HSE06": 10.41}, {"member": "B", "r²SCAN+rVV10": 9.55, "r²SCAN": 9.56, "PBEsol": 10.18, "LDA": 9.91, "HSE06": 9.46}, {"member": "Y", "r²SCAN+rVV10": 10.31, "r²SCAN": 10.36, "PBEsol": 11.06, "LDA": 10.79, "HSE06": 10.29}, {"member": "La", "r²SCAN+rVV10": 11.61, "r²SCAN": 11.65, "PBEsol": 12.46, "LDA": 12.21, "HSE06": 11.36}, {"member": "In", "r²SCAN+rVV10": 9.61, "r²SCAN": 9.65, "PBEsol": 10.28, "LDA": 9.97, "HSE06": 9.52}], "agreement": {"margin": 0.05, "all methods": {"on_each_member's_sign": {"agree": 5, "disagree": 0}, "on_each_pair's_order": {"agree": 10, "disagree": 0}}, "r²SCAN against r²SCAN+rVV10": {"on_each_member's_sign": {"agree": 5, "disagree": 0}, "on_each_pair's_order": {"agree": 10, "disagree": 0}, "mean_difference": 0.034, "mean_absolute_difference_as_percent_of_the_mean_size": 0.3, "mean_absolute_difference_in_changes_between_members_as_percent_of_their_mean_size": 1.8}, "PBEsol against r²SCAN+rVV10": {"on_each_member's_sign": {"agree": 5, "disagree": 0}, "on_each_pair's_order": {"agree": 10, "disagree": 0}, "mean_difference": 0.73, "mean_absolute_difference_as_percent_of_the_mean_size": 7.1, "mean_absolute_difference_in_changes_between_members_as_percent_of_their_mean_size": 10.4}, "LDA against r²SCAN+rVV10": {"on_each_member's_sign": {"agree": 5, "disagree": 0}, "on_each_pair's_order": {"agree": 10, "disagree": 0}, "mean_difference": 0.46, "mean_absolute_difference_as_percent_of_the_mean_size": 4.5, "mean_absolute_difference_in_changes_between_members_as_percent_of_their_mean_size": 12.4}, "HSE06 against r²SCAN+rVV10": {"on_each_member's_sign": {"agree": 5, "disagree": 0}, "on_each_pair's_order": {"agree": 10, "disagree": 0}, "mean_difference": -0.104, "mean_absolute_difference_as_percent_of_the_mean_size": 1.0, "mean_absolute_difference_in_changes_between_members_as_percent_of_their_mean_size": 9.6}}}, {"quantity": "the wurtzite phase's e33, in C/m²", "methods_and_checks": ["DFT, for one domain at 0 K, from structures that the learned potential PET-MAD proposed. Each functional has its own relaxations. Against measurements, the constants e of stress-free cells in r²SCAN+rVV10 had errors of −13 to +24% (14 values) in AlN and its alloys."], "members": [{"member": "Sc", "r²SCAN+rVV10": 1.82, "r²SCAN": 1.76, "PBEsol": 1.9, "LDA": 1.99, "HSE06": 1.84}, {"member": "B", "r²SCAN+rVV10": 1.54, "r²SCAN": 1.5, "PBEsol": 1.64, "LDA": 1.7, "HSE06": 1.59}, {"member": "Y", "r²SCAN+rVV10": 1.59, "r²SCAN": 1.54, "PBEsol": 1.69, "LDA": 1.75, "HSE06": 1.63}, {"member": "La", "r²SCAN+rVV10": 1.11, "r²SCAN": 1.06, "PBEsol": 1.25, "LDA": 1.29, "HSE06": 1.13}, {"member": "In", "r²SCAN+rVV10": 1.32, "r²SCAN": 1.27, "PBEsol": 1.36, "LDA": 1.41, "HSE06": 1.32}], "agreement": {"margin": 0.015, "all methods": {"on_each_member's_sign": {"agree": 5, "disagree": 0}, "on_each_pair's_order": {"agree": 10, "disagree": 0}}, "r²SCAN against r²SCAN+rVV10": {"on_each_member's_sign": {"agree": 5, "disagree": 0}, "on_each_pair's_order": {"agree": 10, "disagree": 0}, "mean_difference": -0.05, "mean_absolute_difference_as_percent_of_the_mean_size": 3.4, "mean_absolute_difference_in_changes_between_members_as_percent_of_their_mean_size": 2.4}, "PBEsol against r²SCAN+rVV10": {"on_each_member's_sign": {"agree": 5, "disagree": 0}, "on_each_pair's_order": {"agree": 10, "disagree": 0}, "mean_difference": 0.092, "mean_absolute_difference_as_percent_of_the_mean_size": 6.2, "mean_absolute_difference_in_changes_between_members_as_percent_of_their_mean_size": 13.0}, "LDA against r²SCAN+rVV10": {"on_each_member's_sign": {"agree": 5, "disagree": 0}, "on_each_pair's_order": {"agree": 10, "disagree": 0}, "mean_difference": 0.152, "mean_absolute_difference_as_percent_of_the_mean_size": 10.3, "mean_absolute_difference_in_changes_between_members_as_percent_of_their_mean_size": 11.2}, "HSE06 against r²SCAN+rVV10": {"on_each_member's_sign": {"agree": 5, "disagree": 0}, "on_each_pair's_order": {"agree": 10, "disagree": 0}, "mean_difference": 0.026, "mean_absolute_difference_as_percent_of_the_mean_size": 1.8, "mean_absolute_difference_in_changes_between_members_as_percent_of_their_mean_size": 7.1}}}, {"quantity": "the wurtzite phase's d33 with its plane clamped, in pm/V", "methods_and_checks": ["DFT, for one domain at 0 K, from structures that the learned potential PET-MAD proposed. Each functional has its own relaxations. Against measurements, the constants d of stress-free cells in r²SCAN+rVV10 had errors of −22 to +28% (9 values) in AlN and its alloys."], "members": [{"member": "Sc", "r²SCAN+rVV10": 6.07, "r²SCAN": 5.85, "PBEsol": 6.96, "LDA": 7.01, "HSE06": 6.2}, {"member": "B", "r²SCAN+rVV10": 3.75, "r²SCAN": 3.66, "PBEsol": 4.29, "LDA": 4.24, "HSE06": 3.87}, {"member": "Y", "r²SCAN+rVV10": 5.25, "r²SCAN": 5.1, "PBEsol": 6.11, "LDA": 6.05, "HSE06": 5.46}, {"member": "La", "r²SCAN+rVV10": 3.48, "r²SCAN": 3.34, "PBEsol": 4.24, "LDA": 4.19, "HSE06": 3.57}, {"member": "In", "r²SCAN+rVV10": 3.6, "r²SCAN": 3.49, "PBEsol": 3.96, "LDA": 3.91, "HSE06": 3.62}], "agreement": {"margin": 0.05, "all methods": {"on_each_member's_sign": {"agree": 5, "disagree": 0}, "on_each_pair's_order": {"agree": 8, "disagree": 1, "too_close_to_tell": 1}}, "r²SCAN against r²SCAN+rVV10": {"on_each_member's_sign": {"agree": 5, "disagree": 0}, "on_each_pair's_order": {"agree": 10, "disagree": 0}, "mean_difference": -0.142, "mean_absolute_difference_as_percent_of_the_mean_size": 3.2, "mean_absolute_difference_in_changes_between_members_as_percent_of_their_mean_size": 4.4}, "PBEsol against r²SCAN+rVV10": {"on_each_member's_sign": {"agree": 5, "disagree": 0}, "on_each_pair's_order": {"agree": 8, "disagree": 1, "too_close_to_tell": 1}, "mean_difference": 0.682, "mean_absolute_difference_as_percent_of_the_mean_size": 15.4, "mean_absolute_difference_in_changes_between_members_as_percent_of_their_mean_size": 20.2}, "LDA against r²SCAN+rVV10": {"on_each_member's_sign": {"agree": 5, "disagree": 0}, "on_each_pair's_order": {"agree": 8, "disagree": 1, "too_close_to_tell": 1}, "mean_difference": 0.65, "mean_absolute_difference_as_percent_of_the_mean_size": 14.7, "mean_absolute_difference_in_changes_between_members_as_percent_of_their_mean_size": 23.0}, "HSE06 against r²SCAN+rVV10": {"on_each_member's_sign": {"agree": 5, "disagree": 0}, "on_each_pair's_order": {"agree": 9, "disagree": 0, "too_close_to_tell": 1}, "mean_difference": 0.114, "mean_absolute_difference_as_percent_of_the_mean_size": 2.6, "mean_absolute_difference_in_changes_between_members_as_percent_of_their_mean_size": 6.1}}}, {"quantity": "the wurtzite phase's thickness coupling kt², in %", "methods_and_checks": ["DFT, for one domain at 0 K, from structures that the learned potential PET-MAD proposed. Each functional has its own relaxations. Against measurements, the coupling of stress-free cells in r²SCAN+rVV10 had errors of −4 to +94% (7 values) in AlN and its alloys."], "members": [{"member": "Sc", "r²SCAN+rVV10": 10.6, "r²SCAN": 9.9, "PBEsol": 11.8, "LDA": 12.5, "HSE06": 11.0}, {"member": "B", "r²SCAN+rVV10": 6.4, "r²SCAN": 6.1, "PBEsol": 7.3, "LDA": 7.6, "HSE06": 6.8}, {"member": "Y", "r²SCAN+rVV10": 8.3, "r²SCAN": 7.9, "PBEsol": 9.5, "LDA": 10.0, "HSE06": 8.9}, {"member": "La", "r²SCAN+rVV10": 3.6, "r²SCAN": 3.3, "PBEsol": 4.6, "LDA": 4.8, "HSE06": 3.9}, {"member": "In", "r²SCAN+rVV10": 5.3, "r²SCAN": 4.9, "PBEsol": 5.6, "LDA": 5.9, "HSE06": 5.4}], "agreement": {"margin": 0.15, "all methods": {"on_each_member's_sign": {"agree": 5, "disagree": 0}, "on_each_pair's_order": {"agree": 10, "disagree": 0}}, "r²SCAN against r²SCAN+rVV10": {"on_each_member's_sign": {"agree": 5, "disagree": 0}, "on_each_pair's_order": {"agree": 10, "disagree": 0}, "mean_difference": -0.42, "mean_absolute_difference_as_percent_of_the_mean_size": 6.1, "mean_absolute_difference_in_changes_between_members_as_percent_of_their_mean_size": 5.3}, "PBEsol against r²SCAN+rVV10": {"on_each_member's_sign": {"agree": 5, "disagree": 0}, "on_each_pair's_order": {"agree": 10, "disagree": 0}, "mean_difference": 0.92, "mean_absolute_difference_as_percent_of_the_mean_size": 13.5, "mean_absolute_difference_in_changes_between_members_as_percent_of_their_mean_size": 12.4}, "LDA against r²SCAN+rVV10": {"on_each_member's_sign": {"agree": 5, "disagree": 0}, "on_each_pair's_order": {"agree": 10, "disagree": 0}, "mean_difference": 1.32, "mean_absolute_difference_as_percent_of_the_mean_size": 19.3, "mean_absolute_difference_in_changes_between_members_as_percent_of_their_mean_size": 18.2}, "HSE06 against r²SCAN+rVV10": {"on_each_member's_sign": {"agree": 5, "disagree": 0}, "on_each_pair's_order": {"agree": 10, "disagree": 0}, "mean_difference": 0.36, "mean_absolute_difference_as_percent_of_the_mean_size": 5.3, "mean_absolute_difference_in_changes_between_members_as_percent_of_their_mean_size": 6.5}}}, {"quantity": "the wurtzite phase's C33, in GPa", "methods_and_checks": ["DFT, for one domain at 0 K, from structures that the learned potential PET-MAD proposed. Each functional has its own relaxations. Against measurements, the stiffness of stress-free cells in r²SCAN+rVV10 had errors of −16 to +14% (19 values) in AlN and its alloys."], "members": [{"member": "Sc", "r²SCAN+rVV10": 299.0, "r²SCAN": 300.0, "PBEsol": 273.0, "LDA": 284.0, "HSE06": 296.0}, {"member": "B", "r²SCAN+rVV10": 411.0, "r²SCAN": 410.0, "PBEsol": 383.0, "LDA": 401.0, "HSE06": 410.0}, {"member": "Y", "r²SCAN+rVV10": 302.0, "r²SCAN": 301.0, "PBEsol": 277.0, "LDA": 289.0, "HSE06": 298.0}, {"member": "La", "r²SCAN+rVV10": 319.0, "r²SCAN": 317.0, "PBEsol": 294.0, "LDA": 309.0, "HSE06": 316.0}, {"member": "In", "r²SCAN+rVV10": 367.0, "r²SCAN": 365.0, "PBEsol": 343.0, "LDA": 360.0, "HSE06": 366.0}], "agreement": {"margin": 1.5, "all methods": {"on_each_member's_sign": {"agree": 5, "disagree": 0}, "on_each_pair's_order": {"agree": 9, "disagree": 0, "too_close_to_tell": 1}}, "r²SCAN against r²SCAN+rVV10": {"on_each_member's_sign": {"agree": 5, "disagree": 0}, "on_each_pair's_order": {"agree": 9, "disagree": 0, "too_close_to_tell": 1}, "mean_difference": -1.0, "mean_absolute_difference_as_percent_of_the_mean_size": 0.4, "mean_absolute_difference_in_changes_between_members_as_percent_of_their_mean_size": 2.4}, "PBEsol against r²SCAN+rVV10": {"on_each_member's_sign": {"agree": 5, "disagree": 0}, "on_each_pair's_order": {"agree": 10, "disagree": 0}, "mean_difference": -25.6, "mean_absolute_difference_as_percent_of_the_mean_size": 7.5, "mean_absolute_difference_in_changes_between_members_as_percent_of_their_mean_size": 3.1}, "LDA against r²SCAN+rVV10": {"on_each_member's_sign": {"agree": 5, "disagree": 0}, "on_each_pair's_order": {"agree": 10, "disagree": 0}, "mean_difference": -11.0, "mean_absolute_difference_as_percent_of_the_mean_size": 3.2, "mean_absolute_difference_in_changes_between_members_as_percent_of_their_mean_size": 6.6}, "HSE06 against r²SCAN+rVV10": {"on_each_member's_sign": {"agree": 5, "disagree": 0}, "on_each_pair's_order": {"agree": 10, "disagree": 0}, "mean_difference": -2.4, "mean_absolute_difference_as_percent_of_the_mean_size": 0.7, "mean_absolute_difference_in_changes_between_members_as_percent_of_their_mean_size": 2.8}}}]}